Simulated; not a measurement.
{"formula": "Mo3Al", "space_group": "Pm-3n", "property": "electron–phonon coupling and superconductivity", "method": {"name": "Harmonic phonons and their coupling to the electrons by linear response in r²SCAN, without spin–orbit coupling, and then the isotropic Eliashberg equations, with an assumed μ* of 0.13, the conventional value (arXiv:cond-mat/9604124), which we take at the phonons' root mean square energy", "program": "dft", "known_error": "In our tests on 39 superconductors it gave 0.3 to 5.5 times the measured transition temperature, and typically 1.3 times, on 20 its λ was typically 1.5 times the value inferred from experiment, and a few metals that hardly superconduct, or don't, got transitions of up to 12 K."}, "notes": ["The mesh of phonons stands for a supercell 15 Å wide. The electrons' smearing of 0.4 eV, with which the phonons were calculated, can hide a weak charge-density wave. For the sums over the Fermi surface, the phonons and their coupling were interpolated onto a much denser mesh.", "A transition temperature of zero means that none was found down to 0.1 K."], "caution": "Some of these results are doubtful; see the notes after them.", "values": {"electron_phonon_coupling_lambda": 0.33, "lambda_by_the_element_that_moves": {"Mo": 0.3, "Al": 0.03}, "three_lowest_branches_share_of_lambda_percent": 10, "most_strongly_coupled_share_of_the_zone_that_gives_half_of_lambda_percent": 45, "superconducting_temperature_K": 0.0, "superconducting_temperature_at_other_mu_star_K": {"0.10": 0.33, "0.16": 0}, "superconducting_temperature_anisotropic_K": 0.0, "sommerfeld_coefficient_with_phonon_enhancement_mJ_per_K2_per_mol_of_formula_units": 5.1, "states_of_both_spins_at_fermi_level_per_eV_per_atom": 0.41, "plasma_energy_eV": 4.2, "root_mean_square_fermi_speed_1e6_m_per_s": 0.5, "coupling_weighted_logarithmic_mean_phonon_energy_meV": 25, "coupling_weighted_root_mean_square_phonon_energy_meV": 26, "lambda_times_mean_square_phonon_energy_meV2": 230, "phonon_energy_below_which_half_of_lambda_lies_meV": 24, "highest_phonon_energy_meV": 44}, "measured": ["The measured superconducting critical temperature is 0.58 K (quoted by Alekseevskiĭ, Soviet Physics Uspekhi, 1968).", "Measured: superconducting temperature 0.58 K (A15, highest reported, composition may deviate from 3:1)."], "structure": {"cell": {"a": 4.946}, "sites": [["Mo", "6c", 0.25, 0, 0.5], ["Al", "2a", 0, 0, 0]], "relaxed_in": "r²SCAN", "starting_structure": "a calculated one from the Materials Project"}, "ground_state": {"method": "r²SCAN", "program": "dft", "energy_above_hull_meV_per_atom": 0, "magnetic_order": "none"}, "notes_on_the_results": {"notes": ["The density of states is averaged over much less than 0.1 eV, and a mean over that range differs from it.", "With an eighth of the points on the mesh for the Fermi surface, λ comes out 5% higher. The full mesh's density of states is within 3% of the converged one. The phonons' own mesh wasn't refined. The phonons were calculated directly at none of the wavevectors that would double the primitive cell, so an instability there could be missed."]}, "run_times": {"this_property": ["r²SCAN single point, 2 runs (8 atoms): 3 s (5×5×5 k-mesh) and 7 s (686 k-points) on 4 vCPUs.", "r²SCAN relaxation (8 atoms, 500 k-points, 2 steps): 6 s on 4 vCPUs (AMD EPYC).", "r²SCAN DFPT electron–phonon coupling with its ground state, Boltzmann resistivity and Eliashberg equations (8 atoms, 6×6×6 k-mesh, 3×3×3 q-mesh, 18×18×18 fine k- and q-mesh): 37 min on 16 vCPUs (AMD EPYC).", "Together these used 9.8 vCPU-hours."]}}